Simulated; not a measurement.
{"formula": "Sr3Au2Zn3", "space_group": "Cmcm", "property": "electric field gradients and quadrupole couplings", "method": {"name": "r²SCAN", "program": "dft", "known_error": "These runs use's own PAW data, which differ from the ground state's."}, "notes": ["The gradients are for atoms at rest. Vzz is the tensor's principal value of largest size. A coupling is the size of eQVzz/h, for the isotope's tabulated quadrupole moment Q (Stone, IAEA, INDC(NDS)-0833, 2021). A site's number counts its element's sites in the structure's order.", "Spin–orbit coupling is left out, which can move the gradients at and beside Au. In our tests it moved some heavy elements' by next to nothing, and Bi's in Bi₂Se₃ by over half."], "caution": "Some of these results are doubtful; see the notes after them.", "values": {"sites": {"Sr1": {"Vzz_1e21_V_per_m2": -3.63, "asymmetry": 0.91, "isotope": "87Sr", "quadrupole_coupling_size_MHz": 26.8, "highest_NQR_line_MHz": 4.15}, "Sr2": {"Vzz_1e21_V_per_m2": -2.95, "asymmetry": 0.8, "isotope": "87Sr", "quadrupole_coupling_size_MHz": 21.8, "highest_NQR_line_MHz": 3.43}, "Au": {"Vzz_1e21_V_per_m2": 23.7, "asymmetry": 0.1, "Vzz_axis": "at 89° to its shortest bond (to Zn)", "isotope": "197Au", "quadrupole_coupling_size_MHz": 314, "highest_NQR_line_MHz": 157}, "Zn1": {"Vzz_1e21_V_per_m2": -5.7, "asymmetry": 0.85, "isotope": "67Zn", "quadrupole_coupling_size_MHz": 16.8, "highest_NQR_line_MHz": 4.56}, "Zn2": {"Vzz_1e21_V_per_m2": 7.01, "asymmetry": 0.24, "isotope": "67Zn", "quadrupole_coupling_size_MHz": 20.7, "highest_NQR_line_MHz": 6.14}}}, "structure": {"cell": {"a": 4.462, "b": 11.554, "c": 16.575}, "sites": [["Sr", "4c", 0, 0.081, 0.25], ["Sr", "8f", 0, 0.3644, 0.0914], ["Au", "8f", 0, 0.3405, 0.6165], ["Zn", "4c", 0, 0.789, 0.25], ["Zn", "8f", 0, 0.0797, 0.0532]], "relaxed_in": "r²SCAN", "starting_structure": "a calculated one from the Alexandria database"}, "ground_state": {"method": "r²SCAN", "program": "dft", "energy_above_hull_meV_per_atom": 22, "magnetic_order": "none"}, "notes_on_the_results": {"notes": ["Among the atoms of Au, Vzz lies along 2 different directions.", "By Löwdin's projections in the DFT code, Au's d orbitals hold 9.72 electrons, and dxy + dx²−y² − (dxz + dyz)/2 − dz² is −0.01, with z along the axis of Vzz. These counts move charge from anions to cations, so they compare only between sites with like neighbours, and to about 0.03 electron. A positive imbalance makes Vzz more positive, but uneven p orbitals, which aren't counted, often outweigh it.", "The gradient at Au is less sure than the known error says. Those of linear gold(I) were 11 to 38% too small, and those of square-planar gold(III) up to 1.9 mm/s off, most of all where the measured one is near zero.", "At Sr1, Sr2, Zn1 and Zn2, a coarser mesh of k-points may change the gradient by up to a quarter, or by 0.04 × 10²¹ V/m² where it is small.", "Where the asymmetry is near 1, Vzz's sign and axis say little."]}, "run_times": {"this_property": ["r²SCAN single point with electric field gradients (16 atoms, 480 k-points): 3.1 min on 4 vCPUs (Intel Xeon).", "r²SCAN single point with electric field gradients on a coarser k-mesh as a check (16 atoms, 288 k-points): 98 s on 4 vCPUs (Intel Xeon).", "r²SCAN single point (16 atoms, 288 k-points): 29 s on 16 vCPUs (AMD EPYC).", "Together these used 27 vCPU-minutes."]}}